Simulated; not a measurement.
{"material": "amorphous SiO₂/largely crystalline HfO₂ with an oxide layer of 75% Ac and 25% Eu", "family": "dipole layers between amorphous silica and largely crystalline hafnia", "design": {"dopant": "Eu", "codopant": "Ac", "share": 75}, "added_cations_1e14_per_cm2": {"Ac": 5.44, "Eu": 1.81}, "method": "Learned potentials made this structure. NEP89 quenched the two films, and PET-MAD relaxed them, and then, with every mass set to 25 u, melted the middle of the stack at 5000 K, held it at 3200 K for 4.5 ps, cooled it to 1400 K in 9 ps and then to 100 K, and relaxed it. r²SCAN in VASP at 420 eV (PAW, Γ point, dipole correction) then relaxed it for up to 12 steps, towards 0.12 eV/Å. Atoms tagged 0 stayed where the potentials put them, and those tagged 2 moved as one body. A threshold shift is the vacuum step of a blank, which is the same stack with a layer of HfO₂, less this stack's. The learned potential is poor for open 4f shells, so it melted Y in place of Eu, and only the DFT relaxation tells the two apart. There Eu is trivalent, with its 4f electrons held in the core, so their levels are left out of the gap. Our DFT code has no PAW file of Eu, Gd or Yb with 4f in the core, so VASP calculated these cells. The undoped ones are our DFT code's.", "check_against_measurements": "This method missed its check: for six elements, differences between mean shifts were 0.32 V off, where 0.25 was allowed and predicting no change gives 0.44. That supports a large change's direction, and not its size. The other quantities are unchecked. No measured shift was compared for Ac. No measured shift was compared for Eu.", "limits": "There is no silicon channel, gate metal or fixed charge, and the layer was put at the interface by hand. The potentials have no explicit long-range electrostatics. PET-MAD's energies favour large dipoles more than r²SCAN's do, so it probably exaggerates differences between layers. The slab's free faces can set its gap. The melt's height is fixed by an assumed volume for each oxide, which the added thickness mostly repeats.", "note": "This is one small glass. Its step scatters from glass to glass by 0.6 to 1.2 V, depending on the layer, so only the mean of many is a prediction. A state's shares are of its weight inside VASP's PAW spheres, and another division would give other shares.", "zero_of_the_shifts": "The blank only adds HfO₂ to HfO₂, which should shift nothing, yet its vacuum step lies 0.26 ± 0.05 V from that of the stack with no layer, for an unknown cause. So the zero of these shifts is unsure by about that much, and those from the blank were mostly more negative than the measured ones.", "threshold_shift_of_all_cells_V": {"mean": -0.591, "standard_error": 0.068, "cells": 127, "mean_from_the_stack_with_no_layer": -0.326}, "r2SCAN": {"vacuum_step_hafnia_less_silica_eV": -0.502, "slab_gap_eV": 3.973, "highest_filled_state_shares": {"O": 0.88, "Si": 0.0, "Hf": 0.02, "Eu": 0.03, "Ac": 0.06}, "lowest_empty_state_shares": {"O": 0.24, "Si": 0.0, "Hf": 0.72, "Eu": 0.01, "Ac": 0.03}, "threshold_shift_V": -0.589, "largest_force_left_eV_per_angstrom": 0.094, "dopants": {"Ac": {"effective_coordination_number": 5.38, "oxygen_bond_angstrom": 2.51, "share_of_its_oxygens_on_Si": 0.35, "share_of_its_oxygens_on_Hf": 0.71}, "Eu": {"effective_coordination_number": 5.35, "oxygen_bond_angstrom": 2.305, "share_of_its_oxygens_on_Si": 0.25, "share_of_its_oxygens_on_Hf": 0.58}}, "Si_O_Si_bridges": 42, "oxygens_on_one_Si": 12, "O_O_bonds": 0}, "structure_from_the_learned_potentials": {"cell_angstrom": [10.5, 10.5, 30.0], "elements": "O O O Si O O Si Si O O O O O O Si O O Si Si O O O Si O O Si Si Si Si O O O Si Si O O O O O O O O O Si O Si O O O O O O Si Si Si O Si O Si O Si O O Si O Si Si O O O O O O O Hf Hf O O O Hf O O O Hf O Hf Hf O O O O Hf O Hf O O Hf O Hf O Hf O O Hf O Hf O O O O O O Hf O O O O Hf Hf Hf O O O O O Hf O Hf O O O Hf Hf Hf O O Hf O Hf O O O O O O O Eu O Eu O O Ac Ac Ac Ac Ac O Ac O O O O O O", "tags": "01010100010011000111100111110000001010000111001100110011100000001111001121211112211112222111111121111222212212222111221122211112121121122122112111111111111111111111", "positions_angstrom": [[1.491, 1.993, 9.024], [1.842, 4.534, 10.189], [9.067, 2.102, 5.518], [4.48, 1.762, 14.419], [9.126, 8.83, 7.675], [2.427, 7.1, 10.141], [10.117, 4.784, 8.399], [3.852, 3.66, 6.687], [1.049, 8.034, 7.742], [4.116, 1.116, 12.931], [8.272, 7.332, 5.675], [5.706, 0.946, 8.245], [7.595, 2.022, 10.067], [0.373, 10.108, 9.23], [5.2, 6.271, 7.301], [8.322, 10.027, 5.48], [3.523, 3.583, 8.247], [0.891, 0.88, 10.049], [1.942, 5.866, 11.128], [10.435, 4.329, 13.908], [8.456, 8.264, 11.766], [2.605, 4.09, 5.774], [10.39, 8.672, 8.678], [2.022, 0.474, 11.155], [8.359, 5.607, 12.734], [8.599, 1.836, 11.341], [7.449, 9.583, 11.447], [8.909, 4.309, 13.502], [1.323, 4.971, 6.149], [8.034, 4.657, 5.871], [4.728, 7.453, 6.295], [4.507, 6.543, 8.749], [7.152, 0.854, 8.996], [3.943, 8.838, 6.591], [4.438, 8.69, 10.508], [4.949, 4.838, 6.597], [9.646, 4.754, 9.917], [9.481, 3.463, 7.695], [6.614, 1.457, 5.799], [8.233, 0.871, 7.777], [0.058, 4.29, 5.409], [7.207, 9.946, 9.879], [2.902, 5.492, 12.373], [3.682, 7.813, 9.392], [1.112, 4.947, 7.777], [1.286, 8.006, 6.13], [10.138, 1.496, 10.92], [3.361, 2.616, 10.831], [4.82, 10.1, 6.164], [6.773, 6.34, 7.562], [8.622, 2.947, 12.49], [10.016, 7.76, 9.928], [9.26, 3.594, 6.078], [5.319, 1.043, 6.654], [2.559, 3.214, 9.525], [3.512, 8.274, 13.022], [2.84, 1.621, 12.04], [9.29, 6.03, 7.76], [9.034, 8.709, 6.051], [0.013, 8.662, 5.401], [8.076, 6.075, 6.678], [2.578, 8.879, 5.741], [1.52, 6.485, 5.652], [8.101, 0.973, 6.154], [6.143, 9.198, 12.354], [4.776, 8.217, 12.034], [10.141, 7.896, 11.536], [0.611, 6.586, 11.897], [3.565, 8.89, 8.17], [4.25, 2.17, 6.258], [1.726, 2.143, 13.082], [0.369, 9.069, 12.322], [7.057, 5.467, 23.892], [4.766, 8.068, 18.966], [4.345, 5.704, 23.992], [3.256, 8.946, 19.998], [2.068, 7.581, 20.837], [2.054, 3.598, 20.446], [1.917, 2.687, 17.962], [4.462, 1.801, 24.032], [8.369, 0.352, 24.034], [4.738, 2.923, 19.663], [7.403, 3.998, 20.682], [8.621, 5.682, 20.034], [5.457, 6.754, 11.868], [7.126, 7.394, 23.206], [1.563, 3.66, 22.423], [5.423, 7.417, 24.425], [0.143, 3.584, 24.011], [10.096, 8.787, 17.387], [4.386, 3.378, 14.191], [4.856, 10.478, 16.691], [0.114, 1.72, 15.511], [9.26, 2.025, 19.942], [8.338, 1.405, 21.603], [8.781, 10.437, 14.691], [9.719, 9.174, 23.827], [3.552, 9.665, 21.903], [6.617, 5.215, 15.967], [1.422, 9.796, 14.633], [3.347, 7.262, 17.231], [8.185, 8.152, 24.599], [8.472, 6.277, 22.061], [9.335, 5.204, 23.586], [5.852, 2.05, 22.599], [2.999, 2.02, 19.444], [2.876, 2.21, 22.95], [5.055, 5.491, 22.177], [10.141, 0.635, 18.962], [2.491, 5.116, 23.429], [3.14, 0.093, 24.191], [8.644, 9.107, 22.117], [6.547, 3.972, 22.444], [2.141, 8.595, 18.359], [5.237, 6.467, 16.939], [7.704, 2.035, 18.652], [10.418, 6.864, 24.072], [4.334, 9.03, 23.661], [1.593, 8.022, 13.932], [6.571, 7.612, 18.092], [4.792, 3.751, 24.506], [5.653, 0.111, 24.152], [8.18, 3.391, 23.49], [2.003, 6.994, 15.667], [10.3, 6.321, 19.081], [6.385, 3.524, 18.854], [6.192, 3.467, 16.873], [9.546, 1.896, 23.369], [2.61, 5.707, 18.19], [0.367, 0.446, 23.979], [5.836, 1.067, 15.074], [4.829, 4.963, 12.856], [6.989, 0.211, 22.526], [1.09, 4.585, 18.733], [8.167, 0.41, 12.068], [3.038, 7.444, 23.887], [1.848, 0.314, 22.458], [7.965, 7.64, 19.546], [1.455, 6.921, 22.68], [5.96, 8.865, 22.258], [0.367, 1.913, 21.804], [0.257, 5.263, 21.999], [0.997, 8.89, 22.795], [2.101, 0.338, 20.344], [9.775, 3.903, 19.613], [7.889, 6.772, 16.413], [10.268, 6.789, 16.56], [0.28, 4.65, 16.919], [0.09, 0.572, 13.515], [7.119, 5.437, 18.594], [3.45, 1.342, 15.636], [7.457, 5.555, 10.603], [7.846, 8.357, 14.523], [8.182, 1.766, 16.033], [1.655, 3.559, 15.235], [10.163, 8.768, 19.73], [5.833, 5.85, 14.335], [1.281, 0.027, 16.929], [7.999, 4.001, 14.865], [5.95, 4.143, 11.562], [6.57, 9.351, 16.998], [3.78, 9.031, 16.183], [10.116, 7.574, 14.5], [3.928, 0.432, 18.408]]}, "structure_after_r2SCAN": {"cell_angstrom": [10.5, 10.5, 30.0], "elements": "O O O Si O O Si Si O O O O O O Si O O Si Si O O O Si O O Si Si Si Si O O O Si Si O O O O O O O O O Si O Si O O O O O O Si Si Si O Si O Si O Si O O Si O Si Si O O O O O O O Hf Hf O O O Hf O O O Hf O Hf Hf O O O O Hf O Hf O O Hf O Hf O Hf O O Hf O Hf O O O O O O Hf O O O O Hf Hf Hf O O O O O Hf O Hf O O O Hf Hf Hf O O Hf O Hf O O O O O O O Eu O Eu O O Ac Ac Ac Ac Ac O Ac O O O O O O", "tags": "01010100010011000111100111110000001010000111001100110011100000001111001121211112211112222111111121111222212212222111221122211112121121122122112111111111111111111111", "positions_angstrom": [[1.491, 1.993, 9.024], [1.901, 4.502, 10.188], [9.067, 2.102, 5.518], [4.641, 1.648, 14.262], [9.126, 8.83, 7.675], [2.468, 7.09, 10.154], [10.117, 4.784, 8.399], [3.852, 3.66, 6.687], [1.049, 8.034, 7.742], [4.252, 0.99, 12.782], [8.272, 7.332, 5.675], [5.706, 0.946, 8.245], [7.631, 2.042, 10.023], [0.369, 10.11, 9.2], [5.2, 6.271, 7.301], [8.322, 10.027, 5.48], [3.523, 3.583, 8.247], [0.92, 0.859, 10.03], [1.998, 5.828, 11.125], [10.584, 4.383, 13.837], [8.551, 8.32, 11.734], [2.605, 4.09, 5.774], [10.39, 8.672, 8.678], [2.093, 0.431, 11.076], [8.455, 5.662, 12.721], [8.643, 1.875, 11.303], [7.516, 9.608, 11.433], [9.053, 4.348, 13.445], [1.323, 4.971, 6.149], [8.034, 4.657, 5.871], [4.728, 7.453, 6.295], [4.507, 6.543, 8.749], [7.152, 0.854, 8.996], [3.943, 8.838, 6.591], [4.523, 8.676, 10.478], [4.949, 4.838, 6.597], [9.713, 4.732, 9.922], [9.481, 3.463, 7.695], [6.614, 1.457, 5.799], [8.233, 0.871, 7.777], [0.058, 4.29, 5.409], [7.233, 9.945, 9.862], [2.979, 5.472, 12.361], [3.702, 7.818, 9.4], [1.112, 4.947, 7.777], [1.286, 8.006, 6.13], [10.177, 1.467, 10.899], [3.471, 2.554, 10.738], [4.82, 10.1, 6.164], [6.773, 6.34, 7.562], [8.732, 3.015, 12.411], [10.04, 7.722, 9.903], [9.26, 3.594, 6.078], [5.319, 1.043, 6.654], [2.584, 3.184, 9.518], [3.618, 8.236, 12.968], [2.972, 1.552, 11.941], [9.29, 6.03, 7.76], [9.034, 8.709, 6.051], [0.013, 8.662, 5.401], [8.076, 6.075, 6.678], [2.578, 8.879, 5.741], [1.52, 6.485, 5.652], [8.101, 0.973, 6.154], [6.223, 9.169, 12.325], [4.878, 8.188, 11.998], [10.211, 7.846, 11.519], [0.657, 6.514, 11.842], [3.565, 8.89, 8.17], [4.25, 2.17, 6.258], [1.896, 2.127, 12.98], [0.544, 9.016, 12.187], [7.381, 5.365, 23.716], [5.038, 8.0, 18.84], [4.669, 5.602, 23.815], [3.541, 8.865, 19.827], [2.395, 7.472, 20.686], [2.364, 3.506, 20.287], [2.21, 2.607, 17.826], [4.786, 1.7, 23.855], [8.693, 0.251, 23.857], [5.036, 2.743, 19.594], [7.676, 3.916, 20.506], [8.865, 5.589, 19.841], [5.531, 6.715, 11.836], [7.45, 7.293, 23.029], [1.887, 3.558, 22.246], [5.747, 7.315, 24.248], [0.467, 3.483, 23.835], [10.34, 8.686, 17.249], [4.521, 3.263, 14.026], [5.064, 10.388, 16.506], [0.284, 1.665, 15.396], [9.548, 1.938, 19.787], [8.643, 1.302, 21.437], [8.91, 10.357, 14.551], [10.043, 9.073, 23.65], [3.862, 9.564, 21.734], [6.772, 5.102, 15.913], [1.585, 9.7, 14.531], [3.54, 7.188, 17.068], [8.51, 8.051, 24.422], [8.796, 6.175, 21.884], [9.659, 5.102, 23.409], [6.176, 1.949, 22.422], [3.279, 1.919, 19.297], [3.2, 2.109, 22.773], [5.379, 5.39, 22.0], [10.42, 0.562, 18.816], [2.815, 5.015, 23.252], [3.464, -0.008, 24.014], [8.968, 9.006, 21.94], [6.871, 3.871, 22.267], [2.405, 8.493, 18.225], [5.427, 6.387, 16.853], [7.972, 1.955, 18.529], [10.742, 6.762, 23.895], [4.658, 8.929, 23.485], [1.73, 7.943, 13.826], [6.797, 7.522, 17.933], [5.116, 3.65, 24.33], [5.977, 0.01, 23.975], [8.504, 3.29, 23.314], [2.209, 6.879, 15.508], [10.563, 6.21, 18.963], [6.629, 3.399, 18.733], [6.33, 3.34, 16.776], [9.87, 1.794, 23.192], [2.825, 5.616, 17.993], [0.691, 0.345, 23.802], [6.011, 0.968, 14.886], [4.914, 4.91, 12.8], [7.313, 0.11, 22.349], [1.354, 4.48, 18.608], [8.168, 0.47, 12.027], [3.362, 7.343, 23.711], [2.172, 0.213, 22.282], [8.2, 7.503, 19.372], [1.779, 6.82, 22.503], [6.284, 8.764, 22.082], [0.677, 1.833, 21.636], [0.594, 5.159, 21.853], [1.321, 8.789, 22.618], [2.395, 0.25, 20.196], [10.056, 3.808, 19.505], [8.044, 6.687, 16.296], [10.445, 6.664, 16.411], [0.482, 4.506, 16.851], [0.228, 0.515, 13.417], [7.371, 5.286, 18.385], [3.632, 1.229, 15.49], [7.521, 5.582, 10.576], [7.944, 8.273, 14.439], [8.37, 1.672, 15.938], [1.868, 3.512, 15.114], [10.459, 8.653, 19.589], [5.902, 5.71, 14.309], [1.532, -0.012, 16.812], [8.16, 3.982, 14.804], [6.029, 4.122, 11.499], [6.758, 9.252, 16.829], [3.995, 8.932, 16.03], [10.275, 7.507, 14.326], [4.172, 0.337, 18.233]]}, "run_times": ["melt and quench of 2 cells with the learned potential PET-MAD, 64 runs (164 atoms): 3,180 to 7,196 s each on 4 vCPUs (AMD EPYC).", "r²SCAN relaxation in VASP, 128 runs (164 atoms): 1,221 to 12,076 s each on 16 vCPUs (AMD EPYC, Intel Xeon).", "HSE06 single point in VASP, 4 runs (164 atoms): 1,514 to 2,201 s each on 16 vCPUs (AMD EPYC)."]}